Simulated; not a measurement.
{"formula": "Zr4TaZn5", "space_group": "P4/mmm", "property": "orbital make-up of the electronic states", "method": {"name": "r²SCAN, with Löwdin's projections of the states", "program": "our DFT code", "known_error": "In our tests on 61 crystals, our DFT code and VASP agreed within 0.05 eV on a centre and 1 point on a share nine times in ten, but another choice of orbitals often changes a share by 10 to 60% of itself, and typically moves a centre by 0.1 eV, or by 0.3 for an early metal's d and 0.7 for a metal's p."}, "notes": ["Our DFT code projects the states on free atoms' orbitals, made orthogonal by Löwdin's method, and our own script averages over energy, so counts and shares are approximate.", "A shell's centre is the mean energy of the middle 80% of its filled states, over all its element's atoms, and its marks are the means around their 10% and 90% points. Its count includes its share of the bonds, so a formally empty shell has one too.", "In our tests against measurement (in arXiv:1505.05245 and arXiv:2007.11150), r²SCAN put the d states of Zn and Cd 1.6 to 3.2 eV too high.", "Energies are from the Fermi level, and states are counted down to −17 eV. A shell may have gaps between its marks, so its centre is a mean and needn't be a level. Weight in a distant band can pull a mark far out, and the centre too.", "Densities of states are of both spins, and are converged to about 5%, except beside narrow peaks and in dips. Those at the Fermi level are averaged over about 0.1 eV, so beside a steep edge they take in its tail.", "The rest of the states lies in shells that aren't named, such as most elements' outer s, or in no orbital, as between the atoms. Most metals' empty p shells aren't projected on, so their neighbours' counts and shares take in part of that weight.", "These states are calculated without spin–orbit coupling, which would split Ta 5d."], "caution": "The crystal's structure or ground state is in some doubt; see the notes after the results.", "values": {"filled_shells": {"Zr 4d": {"electrons_per_atom": 3.5, "centre_eV": -1.79, "lower_mark_eV": -5.1, "upper_mark_eV": -0.4}, "Ta 5d": {"electrons_per_atom": 4.5, "centre_eV": -2.06, "lower_mark_eV": -5.6, "upper_mark_eV": -0.4}, "Zn 3d": {"electrons_per_atom": 9.9, "centre_eV": -7.37, "lower_mark_eV": -7.6, "upper_mark_eV": -7.1}}, "states_at_the_fermi_level_per_eV_per_atom": 0.26, "mean_states_per_eV_per_atom_in_ranges_from_the_fermi_level": {"−1.5 to 0 eV": 0.76, "−0.3 to 0 eV": 0.45, "0 to 0.3 eV": 0.39, "0 to 1.5 eV": 0.67}, "shares_at_the_fermi_level_percent": {"Zr 4d": 60, "Ta 5d": 22, "Zn 3d": 1, "the rest": 17}, "states_at_the_fermi_level_per_eV_per_atom_of_its_element": {"Zr 4d": 0.39, "Ta 5d": 0.58, "Zn 3d": 0.006}}, "structure": {"cell": {"a": 3.351, "c": 15.862}, "sites": [["Zr", "2g", 0, 0, 0.1901], ["Zr", "2g", 0, 0, 0.3962], ["Ta", "1a", 0, 0, 0], ["Zn", "1d", 0.5, 0.5, 0.5], ["Zn", "2h", 0.5, 0.5, 0.0883], ["Zn", "2h", 0.5, 0.5, 0.2929]], "relaxed_in": "r²SCAN", "starting_structure": "a calculated one from the Alexandria database"}, "ground_state": {"method": "r²SCAN", "program": "our DFT code", "energy_above_hull_meV_per_atom": 89, "magnetic_order": "antiferromagnetic"}, "notes_on_the_results": {"notes": ["Within 1.5 eV of the Fermi level the density of states, per eV and atom and averaged over about 0.1 eV, is highest (1.11) at −0.70 eV. It stays above half of that from −2.33 to −0.23 eV, which reaches beyond those 1.5 eV. Within 1.5 eV of the Fermi level it is lowest (0.25) at +0.05 eV.", "The remaining notes are on the crystal's structure and ground state.", "Only some starts reach its moments, and DFT often gives such a metal moments that the real one lacks, so this one's may not be real."]}, "run_times": {"this_property": ["Our DFT code, r²SCAN single point with density of states (20 atoms, 8×8×8 k-mesh, 14×14×14 k-mesh for the density of states, spin-polarised): 1.9 min on 16 vCPUs (AMD EPYC)."]}}